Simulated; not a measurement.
{"formula": "MnGa2Al6", "space_group": "P-62m", "property": "Bader charges", "method": {"name": "r²SCAN, with Bader's analysis of the density", "program": "our DFT code", "known_error": "In our tests on over 100 crystals, our DFT code's and VASP's mean charges of an element differed by 0.01 e in the median, and by about 0.3 e at most, in perchlorates, where our DFT code's match a calculation with all the electrons."}, "notes": ["Sites are numbered by element in the order of the structure's list, and are given only where an element's atoms differ by 0.05 e or more.", "A Bader charge is not an oxidation state: in a salt it's usually smaller, and in an alloy it also counts how the atoms share the space.", "Our own script averages the atoms' charges, and gives any maximum of the density on a bond between two like atoms of a non-metal or metalloid to those atoms.", "Electrons between the atoms, as in an electride, count as an atom's unless the density has a maximum there.", "The remaining notes are on the crystal's structure and ground state.", "r²SCAN can give a metal moments that are too large, or that the real one lacks, and can choose the wrong order."], "values": {"mean_charges_e": {"Mn": -1.49, "Ga": -1.56, "Al": 0.77}, "charges_of_unlike_sites_e": {"Al1": 0.67, "Al2": 0.86}, "mean_basin_volumes_Å3": {"Mn": 19.7, "Ga": 23.1, "Al": 12.4}}, "structure": {"cell": {"a": 7.362, "c": 2.995}, "sites": [["Mn", "1a", 0, 0, 0], ["Ga", "2d", "1/3", "2/3", 0.5], ["Al", "3f", 0.3619, 0, 0], ["Al", "3g", 0.7169, 0, 0.5]], "relaxed_in": "r²SCAN", "starting_structure": "a calculated one from the Alexandria database"}, "ground_state": {"method": "r²SCAN", "program": "our DFT code", "energy_above_hull_meV_per_atom": 88, "magnetic_order": "ferromagnetic"}, "run_times": {"this_property": ["Our DFT code, r²SCAN single point with Bader charges (9 atoms, 833 k-points, spin-polarised): 69 s on 4 vCPUs (AMD EPYC)."]}}